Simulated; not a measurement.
{"formula": "InVO4", "space_group": "P2/c", "property": "point defect", "of": {"defect": "N on O's site", "site": ["O", "4g", 0.2515, 0.1235, 0.611]}, "method": {"name": "HSE06 supercell at one k-point, with the atoms held where r²SCAN left them after a search in PBEsol, and corrected for its size", "program": "VASP 6.6.1, with our DFT code for the band gap and the permittivities, and pydefect 0.10.1 for the correction", "known_error": "Only two deep acceptors' levels were checked, which were 0.06 and 0.13 eV deeper than measured."}, "notes": ["Only the nearest neighbours are listed, so longer bonds may be left out.", "In such a compound of V, HSE06's gap may be too wide as well as too narrow, and the levels' depths err with it.", "The remaining notes are on the crystal's structure and ground state.", "A real form can lie above another if it is made at high pressure or temperature. DFT can also misrank two forms, as r²SCAN puts rutile above anatase, and hcp Co above bcc.", "The gap in r²SCAN is typically 20 to 30% too narrow, by our tests."], "caution": "Some of these results are doubtful; see the notes after them.", "structure": {"cell": {"a": 4.737, "b": 5.632, "c": 4.942, "beta": 92.15}, "sites": [["In", "2e", 0, 0.2005, 0.25], ["V", "2f", 0.5, 0.6809, 0.25], ["O", "4g", 0.2515, 0.1235, 0.611], ["O", "4g", 0.2897, 0.4032, 0.0441]], "relaxed_in": "r²SCAN", "starting_structure": "a calculated one from the Materials Project"}, "values": {"host_band_gap_eV": 3.04, "stable_charges": [3, 2, 1, -1], "transition_levels": [{"charges": "+3/+2", "above_valence_band_eV": 0.86, "below_conduction_band_eV": 2.18}, {"charges": "+2/+1", "above_valence_band_eV": 1.7, "below_conduction_band_eV": 1.34}, {"charges": "+1/-1", "above_valence_band_eV": 1.84, "below_conduction_band_eV": 1.2}]}, "ground_state": {"method": "r²SCAN", "program": "our DFT code", "energy_above_hull_meV_per_atom": 57, "magnetic_order": "none"}, "notes_on_the_results": {"notes": ["Charges from +3 to −1 were calculated, in a supercell of 96 atoms whose images lie 11.0 Å apart. There, at one mean-value k-point, away from Γ, VASP relaxed 18 defect structures with PBEsol, and then, with r²SCAN, the best at each charge that the defect held. A relaxation stops, often at its first step in the second functional, once it is predicted to gain under 4 meV more in the first or 8 meV in the second, and that gain is counted. One that runs out of steps may have up to 50 meV left. The size correction (after Kumagai and Oba) uses a static permittivity of 19 to 47 by axis. Of two sites it is on the one that is lowest at a charge of −1, by 0.11 eV in PBEsol. Its other charges were started only there, and on another site its levels may differ.", "VASP then ran HSE06 on five of the defect's structures and on the perfect cell, with the atoms held. Those are the states that were stable in r²SCAN or might become so, and the hybrid hasn't tested any other charge. The valence-band top is the perfect cell's highest level, moved by r²SCAN's step from its k-point to the true top, and the gap of 3.0 eV is HSE06's by our DFT code.", "As the Fermi level rises through the gap, the defect's charge goes from +3 to +2, then +1, then −1. (+3/+2) lies 0.86 eV above the valence-band top and 2.18 eV below the conduction-band bottom. (+2/+1) lies 1.70 eV above the valence-band top and 1.34 eV below the conduction-band bottom. (+1/−1) lies 1.84 eV above the valence-band top and 1.20 eV below the conduction-band bottom. It takes more than one electron at once (negative U), and there the charge 0 lies 0.49 eV higher.", "Counting from the valence-band top, the study from r²SCAN's energies, in the same gap, has (+3/+2) at 0.62 eV; (+2/+1) at 1.64 eV; (+1/−1) at 1.70 eV.", "At a charge of −1, it has 1 V at 1.69 Å, where O had 1 V at 1.73 Å. At a charge of +1, it has 1 O at 1.42 Å and 1 V at 1.85 Å, where O had 1 V at 1.73 Å, and lies 0.4 Å off the site, and one O atom has moved 1.0 Å towards the defect's site. At a charge of +2, with one unpaired electron and 75% of the atoms' spin on one N and one O, it has 1 O at 1.33 Å and 1 V at 1.93 Å, where O had 1 V at 1.73 Å, and lies 0.5 Å off the site, and one O atom has moved 0.9 Å towards the defect's site. At a charge of +3, it has 2 O at 1.40 Å, where O had 1 V at 1.73 Å (of which 1 V is now 2.00 Å away), and lies 1.0 Å off the site, and one O atom has moved 1.5 Å towards the defect's site.", "At a charge of +3, HSE06 leaves a force of 1.2 eV/Å, net of any in the perfect cell, on an atom, so that state might gain up to some tenths of an eV by relaxing.", "The remaining notes are on the crystal's structure and ground state.", "The crystal lies 57 meV per atom above another structure of this formula, a measured one (COD 2106117) in space group Cmcm."]}, "run_times": {"this_property": ["Our DFT code, r²SCAN single point (12 atoms, 72 k-points): 10 s on 4 vCPUs (AMD EPYC).", "Our DFT code, HSE06 single point with band energies (12 atoms, 72 k-points, bands at 2 k-points): 41 s on 16 vCPUs (AMD EPYC).", "Our DFT code, r²SCAN single point with band energies (12 atoms, 160 k-points, bands at 4 k-points): 9 s on 4 vCPUs (AMD EPYC).", "Our DFT code, r²SCAN DFPT Γ-point phonons, permittivity and Born charges with their ground state (12 atoms, 108 k-points, further k-points of its own for the field's response): 29 s on 16 vCPUs (AMD EPYC).", "pydefect, finite-size charge corrections, 23 runs: 1 to 4 s each on 4 vCPUs, summing to 51 s.", "Its runs, timed or not, include those on the perfect crystal, and the semilocal search for the defect's structures."]}}